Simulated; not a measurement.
{"formula": "PbTa4O11", "space_group": "R32", "property": "phonon spectrum", "method": {"name": "harmonic phonons by finite displacements in r²SCAN", "program": "The DFT code for the forces and phonopy 4.13 for the interpolation, with our own scripts for the force constants and sums", "known_error": "In our tests of r²SCAN on insulators without moments, the highest optical frequency at Γ, without any longitudinal shift, was typically 1.3% from the measured one (91 crystals) and the entropy at 298 K 1.2% (62), with nine in ten within about 6 and 4%, but one soft polar mode was 30% too low."}, "notes": ["The force constants are from frozen waves at 4 distinct wavevectors, on a superlattice that is at least 12 Å across.", "The LO–TO splitting is from Born charges and ε∞ found by perturbation theory with r²SCAN.", "The sums over the modes are given whether or not the crystal survives to each temperature, and leave out anharmonicity and thermal expansion.", "An instability between the calculated wavevectors could be missed, as could a weak one to a uniform strain.", "The Debye temperature is that of a Debye spectrum with the same mean frequency, and can lie far from the usual one, which rests on the sound waves.", "The dispersion's lines are in the reciprocal axes of the conventional cell, and run from Γ up to the wave that doubles the primitive cell. A point with * is interpolated, which is least sure for the lowest branches, and can make a real mode imaginary. At ζ = 0 the longitudinal modes have their shift for that direction. Only the lowest and the highest modes are listed, and … stands for the rest.", "Wavevectors q are in the reciprocal axes of the conventional cell.", "The vibrations are calculated without spin–orbit coupling, which can shift them with such heavy atoms.", "The remaining notes are on the crystal's structure and ground state.", "In a wide-gap oxide of Ti, V, Nb, Ta, Mo or W, the gap in r²SCAN is typically 0 to 15% below the measured edge of absorption, by our tests."], "structure": {"cell": {"a": 6.245, "c": 36.943}, "sites": [["Pb", "6c", 0, 0, 0.082], ["Ta", "6c", 0, 0, 0.2506], ["Ta", "9d", 0.3683, 0, 0], ["Ta", "9e", 0.6429, 0, 0.5], ["O", "6c", 0, 0, 0.1562], ["O", "6c", 0, 0, 0.3434], ["O", "9d", 0.7511, 0, 0], ["O", "9e", 0.2439, 0, 0.5], ["O", "18f", 0.0257, 0.2687, 0.2811], ["O", "18f", 0.0518, 0.7718, 0.7817]], "relaxed_in": "r²SCAN", "starting_structure": "a measured one from the Crystallography Open Database"}, "values": {"has_imaginary_modes": false, "highest_frequency_cm-1": 898, "optical_frequencies_at_gamma_cm-1": [53, 53, 58, 58, 64, 64, 67, 67, 82, 82, 132, 135, 135, 137, 142, 146, 146, 151, 151, 168, 177, 177, 180, 186, 186, 196, 206, 206, 212, 220, 232, 233, 233, 249, 249, 253, 254, 269, 269, 301, 313, 313, 315, 319, 319, 323, 323, 328, 328, 335, 337, 353, 368, 368, 381, 381, 391, 400, 400, 408, 408, 414, 455, 463, 478, 478, 478, 488, 488, 507, 521, 521, 523, 525, 566, 566, 590, 622, 622, 628, 640, 640, 667, 667, 680, 680, 808, 862, 862, 881, 881, 882, 893], "frequencies_at_zone_boundary_cm-1": {"q = (0, 1/2, 1)": [36, 45, 49, 50, 56, 60, 64, 65, 67, 71, 81, 89, 96, 110, 125, 133, 134, 142, 144, 149, 151, 153, 172, 173, 174, 188, 190, 190, 195, 205, 217, 219, 224, 229, 236, 238, 246, 254, 263, 269, 270, 275, 283, 285, 290, 301, 303, 311, 315, 316, 324, 330, 344, 353, 361, 362, 372, 377, 396, 404, 418, 424, 428, 436, 441, 453, 461, 462, 480, 496, 497, 503, 506, 521, 523, 562, 576, 583, 601, 604, 617, 636, 646, 656, 658, 674, 694, 711, 782, 800, 820, 827, 853, 877, 879, 896], "q = (1/2, 0, 1/2)": [37, 47, 49, 54, 56, 59, 60, 64, 88, 95, 96, 96, 104, 104, 109, 113, 115, 126, 140, 152, 157, 166, 174, 176, 177, 186, 198, 200, 204, 209, 212, 224, 229, 230, 232, 236, 241, 245, 269, 270, 274, 279, 283, 287, 290, 296, 304, 309, 314, 320, 322, 336, 341, 347, 357, 368, 374, 375, 396, 403, 414, 416, 429, 444, 447, 450, 450, 463, 489, 492, 504, 505, 514, 519, 532, 554, 568, 577, 602, 602, 623, 627, 650, 653, 663, 670, 694, 711, 783, 797, 824, 825, 860, 862, 888, 895], "q = (0, 0, 3/2)": [38, 38, 40, 40, 57, 57, 57, 64, 64, 64, 84, 92, 109, 109, 120, 120, 139, 142, 142, 150, 150, 170, 179, 179, 182, 186, 186, 192, 207, 210, 210, 219, 220, 220, 229, 232, 248, 263, 263, 263, 269, 269, 305, 305, 307, 317, 317, 322, 322, 322, 332, 332, 340, 344, 366, 366, 385, 385, 400, 400, 403, 403, 407, 407, 453, 457, 461, 478, 480, 480, 489, 489, 517, 525, 531, 531, 549, 549, 589, 628, 632, 632, 634, 634, 671, 671, 676, 676, 800, 801, 862, 862, 881, 881, 886, 890]}, "dispersion_cm-1": {"(ζ, 0, 0)": {"ζ = 0": [0, 0, 0, 53, 55, 58, 58, 64, 64, 67, 68, 82, 84, 132, 135, 137, 142, "…", 863, 881, 882, 891, 893], "ζ = 3/4*": [42, 44, 49, 52, 57, 60, 64, 68, 71, 78, 86, 100, 102, 110, 114, "…", 850, 872, 878, 889, 893], "ζ = 3/2": [36, 45, 49, 50, 56, 60, 64, 65, 67, 71, 81, 89, 96, 110, 125, "…", 827, 853, 877, 879, 896]}, "(ζ, ζ, 0)": {"ζ = 0": [0, 0, 0, 53, 55, 58, 58, 64, 64, 67, 68, 82, 84, 132, 135, 137, 142, "…", 863, 881, 882, 891, 893], "ζ = 1/3*": [37, 39, 49, 53, 53, 55, 56, 58, 62, 68, 70, 86, 90, 98, 116, "…", 808, 862, 862, 888, 888], "ζ = 1/2": [36, 45, 49, 50, 56, 60, 64, 65, 67, 71, 81, 89, 96, 110, 125, "…", 827, 853, 877, 879, 896]}, "(0, 0, ζ)": {"ζ = 0": [0, 0, 0, 53, 53, 58, 58, 64, 64, 67, 67, 82, 82, 132, 135, 135, 137, 146, 146, 151, 151, 168, 177, 177, 180, "…", 808, 862, 862, 881, 881, 883, 893], "ζ = 3/4*": [21, 22, 40, 49, 51, 55, 59, 63, 64, 66, 66, 89, 99, 118, 127, "…", 862, 881, 881, 884, 892], "ζ = 3/2": [38, 38, 40, 40, 57, 57, 57, 64, 64, 64, 84, 92, 109, 109, 120, 120, 139, 142, 142, 150, 150, 170, 179, 179, "…", 801, 862, 862, 881, 881, 886, 890]}}, "density_of_states": {"bin_width_cm-1": 50, "percent_of_modes": [3, 10, 7, 9, 10, 7, 10, 6, 6, 6, 5, 3, 5, 4, 1, 2, 2, 5]}, "mean_frequency_cm-1": 360, "mean_frequency_by_element_cm-1": {"Pb": 69, "Ta": 176, "O": 453}, "debye_temperature_of_the_mean_frequency_K": 690, "widest_gap_cm-1": 14, "branch_groups": [{"branches": 88, "range_cm-1": [0, 730], "kinetic_energy_percent": {"O": 66, "Ta": 27}}, {"branches": 8, "range_cm-1": [744, 898], "kinetic_energy_percent": {"O": 98}}], "zero_point_energy_meV_per_atom": 66.9, "vibrational_free_energy_meV_per_atom": {"50 K": 67, "100 K": 64, "200 K": 54, "298 K": 35, "600 K": -56, "1000 K": -233}, "vibrational_entropy_J_per_K_mol_atoms": {"50 K": 2.2, "100 K": 6.3, "200 K": 14.4, "298 K": 21.3, "600 K": 36.1, "1000 K": 48.2}, "isochoric_heat_capacity_J_per_K_mol_atoms": {"50 K": 3.8, "100 K": 8.4, "200 K": 15.2, "298 K": 18.9, "600 K": 23.0, "1000 K": 24.2}, "isochoric_specific_heat_at_298_K_J_per_g_K": 0.274, "mean_on_site_force_constant_N_per_m": {"Pb": 84, "Ta": 471, "O": 234}, "rms_displacement_along_one_axis_at_298_K_Å": {"Pb": 0.104, "Ta": 0.067, "O": 0.084}, "rms_displacement_along_one_axis_at_0_K_Å": {"Pb": 0.037, "Ta": 0.028, "O": 0.055}, "rms_displacement_by_axis_at_298_K_Å": {"Pb": {"c": 0.101, "perpendicular to c": 0.105}, "Ta": {"c": 0.058, "perpendicular to c": 0.071}, "O": {"c": 0.079, "perpendicular to c": 0.087}}}, "ground_state": {"method": "r²SCAN", "program": "dft", "energy_above_hull_meV_per_atom": 0, "magnetic_order": "none"}, "notes_on_the_results": {"notes": ["The optical frequencies at Γ are without the shift of the longitudinal modes, which takes none above the highest.", "The zone's boundary is listed only where a wave doubles the cell. The softest mode there has 80% of its kinetic energy on Ta and 15% on O, and moves the atoms mostly perpendicular to c. O moves furthest.", "The remaining notes are on the crystal's structure and ground state.", "The crystal's relaxation began in space group R3 with 32 atoms in the primitive cell, and ended within 0.03 Å of the higher symmetry of space group R32."]}, "run_times": {"this_property": ["r²SCAN single point (32 atoms, 32 k-points): 31 s on 4 vCPUs (Intel Xeon).", "r²SCAN single point, 151 runs: from 7 s (32 atoms, 32 k-points) to 57 s (64 atoms, 16 k-points) on 16 vCPUs, summing to 67 min.", "r²SCAN DFPT permittivity and Born charges with their ground state (32 atoms, 32 k-points, further k-points of its own for the field's response): 19 s on 16 vCPUs (Intel Xeon).", "phonopy, phonon spectrum and thermal properties from given force constants (32 atoms): 7 s on 4 vCPUs (AMD EPYC).", "phonopy, phonon density of states from given force constants (32 atoms): 3 s on 4 vCPUs (AMD EPYC).", "phonopy, phonon dispersion from given force constants (32 atoms): 1 s on 4 vCPUs (AMD EPYC).", "Together these used 18 vCPU-hours."]}}